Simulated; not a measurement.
{"formula": "Sc2Cr4Zn3C3", "space_group": "C2/c", "property": "orbital make-up of the electronic states", "method": {"name": "r²SCAN, with Löwdin's projections of the states", "program": "our DFT code", "known_error": "In our tests on 61 crystals, our DFT code and VASP agreed within 0.05 eV on a centre and 1 point on a share nine times in ten, but another choice of orbitals often changes a share by 10 to 60% of itself, and typically moves a centre by 0.1 eV, or by 0.3 for an early metal's d and 0.7 for a metal's p."}, "notes": ["Our DFT code projects the states on free atoms' orbitals, made orthogonal by Löwdin's method, and our own script averages over energy, so counts and shares are approximate.", "A shell's centre is the mean energy of the middle 80% of its filled states, over all its element's atoms, and its marks are the means around their 10% and 90% points. Its count includes its share of the bonds, so a formally empty shell has one too.", "In our tests against measurement (in arXiv:1505.05245 and arXiv:2007.11150), r²SCAN put the d states of Zn and Cd 1.6 to 3.2 eV too high.", "Energies are from the Fermi level, and states are counted down to −17 eV. A shell may have gaps between its marks, so its centre is a mean and needn't be a level. Weight in a distant band can pull a mark far out, and the centre too.", "Densities of states are of both spins, and are converged to about 5%, except beside narrow peaks and in dips. Those at the Fermi level are averaged over about 0.1 eV, so beside a steep edge they take in its tail.", "The rest of the states lies in shells that aren't named, such as most elements' outer s, or in no orbital, as between the atoms. Most metals' empty p shells aren't projected on, so their neighbours' counts and shares take in part of that weight.", "The d shell of Sc is wide enough to take in part of the neighbours' states, so its weight in the filled states and at the Fermi level can be too high.", "The remaining notes are on the crystal's structure and ground state.", "r²SCAN can give a metal moments that are too large, or that the real one lacks, and can choose the wrong order."], "values": {"filled_shells": {"Sc 3d": {"electrons_per_atom": 1.9, "centre_eV": -2.4, "lower_mark_eV": null, "upper_mark_eV": -0.3}, "Cr 3d": {"electrons_per_atom": 5.1, "centre_eV": -2.32, "lower_mark_eV": -5.9, "upper_mark_eV": -0.4}, "Zn 3d": {"electrons_per_atom": 9.9, "centre_eV": -7.19, "lower_mark_eV": -7.7, "upper_mark_eV": -6.8}, "C 2p": {"electrons_per_atom": 3.3, "centre_eV": -4.04, "lower_mark_eV": -5.5, "upper_mark_eV": -2.0}}, "states_at_the_fermi_level_per_eV_per_atom": 0.36, "mean_states_per_eV_per_atom_in_ranges_from_the_fermi_level": {"−1.5 to 0 eV": 0.69, "−0.3 to 0 eV": 0.66, "0 to 0.3 eV": 0.37, "0 to 1.5 eV": 0.5}, "shares_at_the_fermi_level_percent": {"Cr 3d": 60, "Sc 3d": 17, "C 2p": 9, "Zn 3d": 1, "the rest": 14}, "states_at_the_fermi_level_per_eV_per_atom_of_its_element": {"Sc 3d": 0.36, "Cr 3d": 0.64, "Zn 3d": 0.008, "C 2p": 0.12}}, "structure": {"cell": {"a": 9, "b": 5.198, "c": 13.237, "beta": 103.64}, "sites": [["Sc", "8f", 0.0409, 0.0795, 0.8886], ["Cr", "8f", 0.1089, 0.4052, 0.0742], ["Cr", "8f", 0.2304, 0.4221, 0.4258], ["Zn", "4e", 0, 0.4278, 0.25], ["Zn", "8f", 0.2454, 0.1609, 0.2509], ["C", "4c", 0.25, 0.25, 0], ["C", "8f", 0.0866, 0.26, 0.4997]], "relaxed_in": "r²SCAN", "starting_structure": "a calculated one from the Open Quantum Materials Database"}, "ground_state": {"method": "r²SCAN", "program": "our DFT code", "energy_above_hull_meV_per_atom": 0, "magnetic_order": "antiferromagnetic"}, "notes_on_the_results": {"notes": ["Part of Sc 3d lies far down, among the s bands, which pull its lower mark down to −7.5 eV, so that isn't given as a value.", "Within 1.5 eV of the Fermi level the density of states, per eV and atom and averaged over about 0.1 eV, is highest (0.78) at −0.60 eV. It stays above half of that from −1.98 to −0.03 eV, which reaches beyond those 1.5 eV. Within 1.5 eV of the Fermi level it is lowest (0.32) at +0.05 eV."]}, "run_times": {"this_property": ["Our DFT code, r²SCAN single point with density of states (24 atoms, 8×8×8 k-mesh, 15×15×15 k-mesh for the density of states, spin-polarised): 35 min on 16 vCPUs (Intel Xeon)."]}}